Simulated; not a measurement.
{"formula": "La5W2O12", "space_group": "C2/m", "property": "magnetic ground state among collinear orders", "method": {"name": "r²SCAN+U (U = 3 eV on W)", "program": "dft", "known_error": "On oxides and halides with a U in our tests, it told rightly whether a magnet has a net moment or is an antiferromagnet in 158 of 184, missed measured ordered moments by 0.3 μB on average, and gave an order to 10 of 11 that really have none. Its competing phases and elements may have used one too. Put on one zero, their energies agreed within 0.13 meV per atom in nine of ten, but about one magnetic run in fifty ended in another state."}, "notes": ["The moments are spins alone, and a site's is that within a sphere whose radius is about 0.4 of its atom's shortest bond.", "The values with spin–orbit coupling rest on a further run, with no atom moved and the spins started along c. All the others leave it out.", "A U works against bonds between atoms of Mo or W, and favours moments in their place: in our tests with r²SCAN, it removed the pairs of MoO₂'s measured structure, and took the real La₂Mo₂O₇ from 9 to 67 meV per atom above the hull. This crystal has such bonds, so its energy above the hull is probably too high."], "caution": "Some of these results are doubtful; see the notes after them.", "structure": {"cell": {"a": 12.998, "b": 5.899, "c": 8.003, "beta": 107.92}, "sites": [["La", "2a", 0, 0, 0], ["La", "4i", 0.3106, 0, 0.1433], ["La", "4i", 0.3135, 0, 0.671], ["W", "4h", 0, 0.2149, 0.5], ["O", "4i", 0.0017, 0, 0.6963], ["O", "4i", 0.4998, 0, 0.335], ["O", "8j", 0.1572, 0.2512, 0.0798], ["O", "8j", 0.1555, 0.2503, 0.5754]], "relaxed_in": "r²SCAN+U (U = 3 eV on W)", "starting_structure": "a calculated one from the Alexandria database"}, "values": {"magnetic_order": "ferromagnetic", "kind_of_order_is_decided_in_this_method": false, "net_moment_μB_per_formula_unit": 1.0, "magnetisation_T": 0.04, "site_moments_μB": {"W": 0.19}, "with_spin_orbit": {"sizes_of_spin_moments_μB": {"W": 0.18}, "net_spin_moment_μB_per_formula_unit": 0.98}, "without_it_on_the_same_k_points": {"sizes_of_spin_moments_μB": {"W": 0.19}, "net_spin_moment_μB_per_formula_unit": 1.0}, "list_of_orders": [{"order": "spins opposed in none of the W–W pairs at 2.54 Å, none at 3.36 Å, all at 6.51 Å and all at 8.00 Å", "energy_meV_per_magnetic_atom": 0.0}, {"order": "spins opposed in none of the W–W pairs at 2.54 Å, none at 3.36 Å, all at 6.51 Å and none at 8.00 Å", "energy_meV_per_magnetic_atom": 0.0}, {"order": "parallel spins", "energy_meV_per_magnetic_atom": 0}, {"order": "spins opposed in none of the W–W pairs at 2.54 Å, none at 3.36 Å, none at 6.51 Å and all at 8.00 Å", "energy_meV_per_magnetic_atom": 0.0}, {"order": "spins opposed in all of the W–W pairs at 2.54 Å, all at 3.36 Å, none at 6.51 Å and none at 8.00 Å", "energy_meV_per_magnetic_atom": 164}]}, "ground_state": {"method": "r²SCAN+U", "program": "dft", "energy_above_hull_meV_per_atom": 29}, "notes_on_the_results": {"notes": ["By their coarse meshes of k-points, the list's energies can be several meV off.", "The lowest calculated mixture of competing phases rests on the fitted energy of W, with which that metal's compounds are usually off by 0.1 eV for each of its atoms, and seldom by over 0.3. Alloys and other metal-rich compounds of W are left out in r²SCAN+U, and one of them might lower the mixture.", "The magnetic order is undecided, since the lowest states are too close to rank with confidence. One of them has opposed spins and no net moment, and the values are for another.", "This is the lowest state found from 14 collinear starts. The list's distances and energies, per W, are from rougher runs with fewer k-points, on the structure relaxed from parallel spins. With the full k-points, and relaxed only where that promised a gain, the best other state lies within 0.1 meV per W of it. The gap depends on the order: in r²SCAN+U and on the same k-points, another state, with opposed spins and no net moment, has a gap that is 0.10 eV wider. The list leaves out further states, from +0.1 up. In the list, the state at +164 is a metal.", "Where a spin is spread over several atoms, as here, the gap in r²SCAN+U was mostly from a tenth to nearly all of HSE06's in our tests."]}}